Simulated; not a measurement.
{"formula": "Gd3NbO7", "space_group": "P-1", "property": "infrared spectrum", "method": {"name": "r²SCAN, from the harmonic vibrations at Γ and the Born charges, with those charges from Berry phases, and with the electronic permittivity in PBEsol", "program": "dft", "known_error": "In our tests of r²SCAN on 200 measured infrared and Raman lines of 41 crystals, half of the frequencies were within 1.6% and nine in ten within 7%, soft ones worst, but no intensity was compared with a measurement; none of those tests was on a magnet."}, "notes": ["By symmetry, the optical modes are 30Ag, seen in Raman spectra alone; and 33Au, seen in infrared spectra alone.", "Only a few kinds of bond are examined in naming a mode's motion, so it may also stretch others.", "The magnetic order has less symmetry than the atoms, and the modes are averaged over its domains, so any splitting that it causes is left out.", "The lines are at their harmonic, transverse frequencies. Stability away from Γ wasn't calculated. Intensities are areas, averaged over directions and for a mole of the formula as it's written. A relative one has the largest as 100, and is null where symmetry forbids the line. Only the main shares of the kinetic energy are given.", "The remaining notes are on the crystal's structure and ground state.", "In a wide-gap oxide of Ti, V, Nb, Ta, Mo or W, the gap in r²SCAN is typically 0 to 15% below the measured edge of absorption, by our tests.", "r²SCAN can choose the wrong magnetic order, or give one to a crystal that really has none."], "caution": "Some of these results are doubtful; see the notes after them.", "values": {"infrared_active_lines": 33, "strongest_line_cm-1": 300, "its_intensity_km_per_mol": 1113, "total_intensity_km_per_mol": 13941, "highest_polar_longitudinal_frequency_cm-1": 697, "lines": [{"frequency_cm-1": 60, "symmetry": "Au", "relative_intensity": 16, "raman_active": false, "kinetic_energy": "Nb 63%, Gd 31%"}, {"frequency_cm-1": 68, "symmetry": "Au", "relative_intensity": 11, "raman_active": false, "kinetic_energy": "Gd 63%, Nb 21%, O 16%"}, {"frequency_cm-1": 85, "symmetry": "Ag", "relative_intensity": null, "raman_active": true, "kinetic_energy": "Gd 92%"}, {"frequency_cm-1": 89, "symmetry": "Au", "relative_intensity": 12, "raman_active": false, "kinetic_energy": "Gd 75%, Nb 17%"}, {"frequency_cm-1": 96, "symmetry": "Ag", "relative_intensity": null, "raman_active": true, "kinetic_energy": "Gd 97%"}, {"frequency_cm-1": 100, "symmetry": "Au", "relative_intensity": 13, "raman_active": false, "kinetic_energy": "Gd 84%"}, {"frequency_cm-1": 103, "symmetry": "Au", "relative_intensity": 2, "raman_active": false, "kinetic_energy": "Gd 86%"}, {"frequency_cm-1": 114, "symmetry": "Ag", "relative_intensity": null, "raman_active": true, "kinetic_energy": "Gd 68%, O 32%"}, {"frequency_cm-1": 118, "symmetry": "Ag", "relative_intensity": null, "raman_active": true, "kinetic_energy": "Gd 77%, O 23%"}, {"frequency_cm-1": 123, "symmetry": "Ag", "relative_intensity": null, "raman_active": true, "kinetic_energy": "Gd 97%"}, {"frequency_cm-1": 128, "symmetry": "Ag", "relative_intensity": null, "raman_active": true, "kinetic_energy": "Gd 80%, O 20%"}, {"frequency_cm-1": 130, "symmetry": "Au", "relative_intensity": 56, "raman_active": false, "kinetic_energy": "O 52%, Gd 40%"}, {"frequency_cm-1": 141, "symmetry": "Au", "relative_intensity": 41, "raman_active": false, "kinetic_energy": "Gd 70%, O 25%"}, {"frequency_cm-1": 144, "symmetry": "Ag", "relative_intensity": null, "raman_active": true, "kinetic_energy": "Gd 78%, O 22%"}, {"frequency_cm-1": 161, "symmetry": "Au", "relative_intensity": 40, "raman_active": false, "kinetic_energy": "Nb 40%, Gd 30%, O 30%"}, {"frequency_cm-1": 170, "symmetry": "Au", "relative_intensity": 26, "raman_active": false, "kinetic_energy": "Gd 57%, Nb 25%, O 18%"}, {"frequency_cm-1": 174, "symmetry": "Ag", "relative_intensity": null, "raman_active": true, "kinetic_energy": "Gd 97%"}, {"frequency_cm-1": 181, "symmetry": "Ag", "relative_intensity": null, "raman_active": true, "kinetic_energy": "Gd 89%"}, {"frequency_cm-1": 191, "symmetry": "Au", "relative_intensity": 58, "raman_active": false, "kinetic_energy": "O 45%, Nb 34%, Gd 22%"}, {"frequency_cm-1": 199, "symmetry": "Au", "relative_intensity": 66, "raman_active": false, "kinetic_energy": "O 71%, Gd 18%"}, {"frequency_cm-1": 200, "symmetry": "Ag", "relative_intensity": null, "raman_active": true, "kinetic_energy": "Gd 91%"}, {"frequency_cm-1": 204, "symmetry": "Au", "relative_intensity": 26, "raman_active": false, "kinetic_energy": "Nb 36%, Gd 33%, O 31%"}, {"frequency_cm-1": 221, "symmetry": "Au", "relative_intensity": 52, "raman_active": false, "kinetic_energy": "O 54%, Nb 30%, Gd 16%"}, {"frequency_cm-1": 236, "symmetry": "Ag", "relative_intensity": null, "raman_active": true, "kinetic_energy": "O 91%"}, {"frequency_cm-1": 237, "symmetry": "Au", "relative_intensity": 43, "raman_active": false, "kinetic_energy": "O 75%"}, {"frequency_cm-1": 258, "symmetry": "Ag", "relative_intensity": null, "raman_active": true, "kinetic_energy": "O 95%"}, {"frequency_cm-1": 271, "symmetry": "Au", "relative_intensity": 60, "raman_active": false, "kinetic_energy": "O 75%, Nb 17%"}, {"frequency_cm-1": 273, "symmetry": "Au", "relative_intensity": 78, "raman_active": false, "kinetic_energy": "O 81%"}, {"frequency_cm-1": 280, "symmetry": "Ag", "relative_intensity": null, "raman_active": true, "kinetic_energy": "O 98%"}, {"frequency_cm-1": 289, "symmetry": "Au", "relative_intensity": 74, "raman_active": false, "kinetic_energy": "O 75%, Nb 17%"}, {"frequency_cm-1": 291, "symmetry": "Ag", "relative_intensity": null, "raman_active": true, "kinetic_energy": "O 97%"}, {"frequency_cm-1": 300, "symmetry": "Au", "relative_intensity": 100, "raman_active": false, "kinetic_energy": "O 69%, Nb 24%"}, {"frequency_cm-1": 317, "symmetry": "Au", "relative_intensity": 30, "raman_active": false, "kinetic_energy": "O 58%, Nb 39%"}, {"frequency_cm-1": 326, "symmetry": "Ag", "relative_intensity": null, "raman_active": true, "kinetic_energy": "O 98%"}, {"frequency_cm-1": 328, "symmetry": "Au", "relative_intensity": 51, "raman_active": false, "kinetic_energy": "O 79%, Nb 17%"}, {"frequency_cm-1": 339, "symmetry": "Au", "relative_intensity": 46, "raman_active": false, "kinetic_energy": "O 87%"}, {"frequency_cm-1": 344, "symmetry": "Au", "relative_intensity": 17, "raman_active": false, "kinetic_energy": "O 92%"}, {"frequency_cm-1": 347, "symmetry": "Ag", "relative_intensity": null, "raman_active": true, "kinetic_energy": "O 96%"}, {"frequency_cm-1": 352, "symmetry": "Au", "relative_intensity": 1, "raman_active": false, "kinetic_energy": "O 90%"}, {"frequency_cm-1": 363, "symmetry": "Ag", "relative_intensity": null, "raman_active": true, "kinetic_energy": "O 99%"}, {"frequency_cm-1": 370, "symmetry": "Au", "relative_intensity": 92, "raman_active": false, "kinetic_energy": "O 83%"}, {"frequency_cm-1": 374, "symmetry": "Ag", "relative_intensity": null, "raman_active": true, "kinetic_energy": "O 99%"}, {"frequency_cm-1": 381, "symmetry": "Ag", "relative_intensity": null, "raman_active": true, "kinetic_energy": "O 99%"}, {"frequency_cm-1": 404, "symmetry": "Au", "relative_intensity": 21, "raman_active": false, "kinetic_energy": "O 73%, Nb 25%"}, {"frequency_cm-1": 413, "symmetry": "Ag", "relative_intensity": null, "raman_active": true, "kinetic_energy": "O 100%"}, {"frequency_cm-1": 426, "symmetry": "Ag", "relative_intensity": null, "raman_active": true, "kinetic_energy": "O 99%"}, {"frequency_cm-1": 433, "symmetry": "Au", "relative_intensity": 35, "raman_active": false, "kinetic_energy": "O 94%"}, {"frequency_cm-1": 437, "symmetry": "Ag", "relative_intensity": null, "raman_active": true, "kinetic_energy": "O 100%"}, {"frequency_cm-1": 450, "symmetry": "Au", "relative_intensity": 28, "raman_active": false, "kinetic_energy": "O 80%, Nb 19%", "motion": "stretches Nb–O"}, {"frequency_cm-1": 461, "symmetry": "Ag", "relative_intensity": null, "raman_active": true, "kinetic_energy": "O 99%"}, {"frequency_cm-1": 490, "symmetry": "Au", "relative_intensity": 13, "raman_active": false, "kinetic_energy": "O 90%"}, {"frequency_cm-1": 496, "symmetry": "Ag", "relative_intensity": null, "raman_active": true, "kinetic_energy": "O 99%", "motion": "stretches Nb–O"}, {"frequency_cm-1": 502, "symmetry": "Au", "relative_intensity": 26, "raman_active": false, "kinetic_energy": "O 95%", "motion": "stretches Nb–O"}, {"frequency_cm-1": 517, "symmetry": "Ag", "relative_intensity": null, "raman_active": true, "kinetic_energy": "O 99%"}, {"frequency_cm-1": 543, "symmetry": "Au", "relative_intensity": 21, "raman_active": false, "kinetic_energy": "O 95%"}, {"frequency_cm-1": 546, "symmetry": "Au", "relative_intensity": 24, "raman_active": false, "kinetic_energy": "O 94%"}, {"frequency_cm-1": 553, "symmetry": "Ag", "relative_intensity": null, "raman_active": true, "kinetic_energy": "O 99%"}, {"frequency_cm-1": 596, "symmetry": "Au", "relative_intensity": 51, "raman_active": false, "kinetic_energy": "O 99%", "motion": "stretches Nb–O"}, {"frequency_cm-1": 608, "symmetry": "Au", "relative_intensity": 23, "raman_active": false, "kinetic_energy": "O 97%"}, {"frequency_cm-1": 618, "symmetry": "Ag", "relative_intensity": null, "raman_active": true, "kinetic_energy": "O 100%", "motion": "stretches Nb–O"}, {"frequency_cm-1": 628, "symmetry": "Ag", "relative_intensity": null, "raman_active": true, "kinetic_energy": "O 100%"}, {"frequency_cm-1": 730, "symmetry": "Ag", "relative_intensity": null, "raman_active": true, "kinetic_energy": "O 100%", "motion": "stretches Nb–O"}, {"frequency_cm-1": 850, "symmetry": "Ag", "relative_intensity": null, "raman_active": true, "kinetic_energy": "O 100%", "motion": "stretches Nb–O"}]}, "structure": {"cell": {"a": 6.41, "b": 6.522, "c": 7.625, "alpha": 73.17, "beta": 89.82, "gamma": 82.61}, "sites": [["Gd", "2i", 0.2613, 0.4645, 0.383], ["Gd", "2i", 0.2609, 0.4597, 0.8898], ["Gd", "2i", 0.4537, 0.9931, 0.7502], ["Nb", "1a", 0, 0, 0], ["Nb", "1b", 0, 0, 0.5], ["O", "2i", 0.0767, 0.6727, 0.1015], ["O", "2i", 0.0788, 0.6796, 0.5567], ["O", "2i", 0.0811, 0.9644, 0.7598], ["O", "2i", 0.2879, 0.0689, 0.0158], ["O", "2i", 0.2889, 0.0699, 0.4504], ["O", "2i", 0.4421, 0.3496, 0.6645], ["O", "2i", 0.4575, 0.3623, 0.1587]], "relaxed_in": "r²SCAN", "starting_structure": "a calculated one from the Alexandria database"}, "ground_state": {"method": "r²SCAN", "program": "dft", "energy_above_hull_meV_per_atom": 0, "magnetic_order": "ferrimagnetic", "kind_of_order_is_decided_in_this_method": false}, "notes_on_the_results": {"notes": ["Those differ slightly, which adds to the error of any difference between the runs, and can by itself fail a check.", "HSE06 gave no electronic permittivity. The response to a field didn't converge with the k-points of our usual mesh, and no finer one was run. So PBEsol stood in for HSE06. In our tests PBEsol+U's value was 8 to 34% above HSE06's in seven magnets, and 81% in one with a narrow gap, so it doesn't compare well with another crystal's in HSE06.", "The second strongest line, at 370 cm⁻¹, is 92% as strong as the strongest, so a small error could make them change places.", "The Born charges, as means over directions and each element's atoms, are 4.04 for Gd, 7.31 for Nb and −2.77 for O. A line's dipole needn't follow from the mean Born charges, since their principal values run from −5.78 to −1.32 for O.", "The remaining notes are on the crystal's structure and ground state.", "The magnetic order is undecided, since the lowest states are too close to rank with confidence. Its opposed Gd moments are equal, as in an antiferromagnet, and it counts as ferrimagnetic only because no symmetry relates their sites.", "The gap depends on the order: in r²SCAN and on the same k-points, another state, with a net moment of 7.0 μB per formula unit, has a gap that is 0.06 eV narrower."]}, "run_times": {"this_property": ["r²SCAN finite-difference Γ-point phonons with their ground state (22 atoms, 36 k-points, spin-polarised): 28 min on 16 vCPUs (AMD EPYC).", "r²SCAN single point with Berry-phase polarisation, 133 runs (22 atoms, 48 k-points, spin-polarised): 25 to 45 s each on 16 vCPUs (AMD EPYC), summing to 69 min.", "HSE06 single point (22 atoms, 12 k-points, spin-polarised): 43 s on 16 vCPUs (AMD EPYC).", "HSE06 DFPT permittivity and Born charges with their ground state (22 atoms, 12 k-points, spin-polarised): 19 min on 32 vCPUs (AMD EPYC).", "PBEsol single point (22 atoms, 36 k-points, spin-polarised): 42 s on 4 vCPUs (AMD EPYC).", "PBEsol single point (22 atoms, 144 k-points, spin-polarised): 53 s on 16 vCPUs (AMD EPYC).", "PBEsol single point with band energies, 2 runs (22 atoms, 144 k-points, spin-polarised): 83 s (bands at 31 k-points) and 97 s (bands at 146 k-points) on 16 vCPUs (AMD EPYC).", "PBEsol DFPT permittivity and Born charges with their ground state (22 atoms, 12 k-points, spin-polarised): 90 s on 16 vCPUs (AMD EPYC).", "PBEsol DFPT permittivity and Born charges with their ground state (22 atoms, 48 k-points, further k-points of its own for the field's response, spin-polarised): 2.8 min on 16 vCPUs (AMD EPYC).", "Together these used 38 vCPU-hours."]}}